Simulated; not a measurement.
{"formula": "CsMoO2Cl3", "space_group": "Imma", "property": "relaxed structure and formation energy", "method": {"name": "r²SCAN+rVV10", "program": "dft"}, "notes": ["A learned potential took the relaxation's first steps, and DFT finished it. No distortion of lower symmetry was looked for, except any that an order of spins or orbitals brings, so the crystal may be unstable against one.", "The hull is built from a list of measured and predicted phases of these elements, in the same method. Most of those were relaxed by a learned potential and then loosely by DFT, which in a few left the potential's cell as it was.", "In our tests the cohesive energies of 22 transition metals missed by 0.4 eV per atom on average, and a compound carries its elements' errors in proportion.", "A label such as Cl1 counts that element's sites, in the structure's order.", "The formation energy is relative to bcc Cs, bcc Mo, O₂ molecules and Cl₂ molecules.", "Our list of phases has no other structure of this formula, so none was compared.", "The gap in r²SCAN+rVV10 is typically 20 to 30% too narrow, by our tests."], "values": {"formation_energy_eV_per_atom": -1.8, "energy_above_hull_meV_per_atom": 72, "cohesive_energy_eV_per_atom": 4.14, "band_gap_eV": 1.92, "gap_is_direct": true, "least_direct_gap_eV": 1.92, "density_g_per_cm3": 3.24, "volume_Å3_per_atom": 26.9, "magnetic_order": "none", "dimensions_of_bonding": 3, "is_polar": false, "nearest_neighbours_Å": {"Mo–O": 1.69, "Mo–Cl": 2.37, "Cs–O": 3.13}, "neighbours": {"Cs": "2 O at 3.13 Å (76° apart) and 6 Cl (4 at 3.64 and 2 at 3.75 Å)", "Mo": "2 O at 1.69 Å (105° apart) and 4 Cl (2 at 2.37 and 2 at 2.62 Å) [MoO₂Cl₄ octahedron, uneven bonds, angles 77 to 105°]", "O": "1 Mo at 1.69 Å and 1 Cs at 3.13 Å", "Cl1": "2 Mo at 2.62 Å (180° apart)", "Cl2": "1 Mo at 2.37 Å and 3 Cs (2 at 3.64 and 1 at 3.75 Å)"}, "lowest_mixture_of_other_formulas": [{"formula": "Cs2MoO2Cl4", "space_group": "Imm2", "share_of_atoms": 0.643, "formation_energy_eV_per_atom": -1.991, "structure_is_from": "our own calculations"}, {"formula": "MoO2Cl2", "space_group": "Cc", "share_of_atoms": 0.357, "formation_energy_eV_per_atom": -1.659, "structure_is_by_analogy": true}], "energy_above_that_mixture_meV_per_atom": 72}, "structure": {"cell": {"a": 6.534, "b": 7.854, "c": 14.674}, "sites": [["Cs", "4e", 0, 0.25, 0.6285], ["Mo", "4e", 0, 0.25, 0.1103], ["O", "8i", 0.2047, 0.25, 0.0399], ["Cl", "4c", 0.25, 0.25, 0.25], ["Cl", "8h", 0, 0.0472, 0.86]], "relaxed_in": "r²SCAN+rVV10", "before_relaxation": {"source": "a calculated one from the Open Quantum Materials Database", "space_group": "Imma", "cell": {"a": 6.497, "b": 7.839, "c": 14.855}, "sites": [["Cs", "4e", 0, 0.25, 0.6282], ["Mo", "4e", 0, 0.25, 0.1113], ["O", "8i", 0.209, 0.25, 0.0402], ["Cl", "4c", 0.25, 0.25, 0.25], ["Cl", "8h", 0, 0.0481, 0.8591]]}}, "notes_on_the_results": {"notes": ["Through its 2 O and 4 Cl, Mo shares corners with 2 Mo (Mo–Cl–Mo 180°). That count leaves out Cs.", "No moments survive from a start with parallel spins.", "The band gap is direct, at the zone-boundary point k = (0, 0.5, 0.5). The valence bands are as high at the zone-boundary point k = (0, 0, 1), to within 0.01 eV. Here k is in the reciprocal axes of the conventional cell."], "on_the_method": {"known_error": "On compounds with a large volume per atom in our tests, it missed measured formation enthalpies by 0.06 eV per atom and volumes by 1.7% on average. Its competing phases and elements may have used any of our builds. Put on one zero, their energies agreed within 0.13 meV per atom in nine of ten, but about one magnetic run in fifty ended in another state."}}, "run_times": {"relaxation_and_ground_state": ["The learned potential PET-MAD, first guess at the structure, which DFT may not use (14 atoms): 12 s on 4 vCPUs (Intel Xeon).", "r²SCAN+rVV10 single point, 2 runs (14 atoms): 14 s (120 k-points) and 22 s (32 k-points, spin-polarised) on 4 vCPUs.", "r²SCAN+rVV10 relaxation (14 atoms, 32 k-points, 6 steps): 9 s on 16 vCPUs (Intel Xeon).", "r²SCAN+rVV10 single point with band energies, 2 runs (14 atoms, 32 k-points): 6 s (bands at 34 k-points) and 7 s (bands at 61 k-points) on 16 vCPUs (Intel Xeon).", "Together these used 9.1 vCPU-minutes."]}}